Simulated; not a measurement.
{"what": "The least recoil energy that knocks SiCl₃ off a surface, as in sputtering and in the ion step of plasma atomic layer etching", "surface": "Si(111), with one H on each top Si atom, then modified (added HCl: 3 in the cell, or 2.6 per nm²)", "kick": "It's given to the group SiCl₃, led by its Si, along the outward normal. All its atoms get the same velocity, whereas a real collision usually hits one. Of a recoil of the Si alone, only 21% would be the motion of the group as a whole, so its threshold could be quite different.", "series": "Other records change the material, its ending, the modifier, its coverage, the kicked atoms or the angle.", "method": "Born–Oppenheimer molecular dynamics in plane-wave PAW DFT, with r²SCAN in VASP, a cutoff of 400 eV and no dipole correction. It has a shifted 2×2 mesh, Gaussian smearing of 0.08 eV, whose free energy it follows, and the PAW files Cl, H and Si.", "search": "The kicked atoms are given one common velocity, and the rest start still, at 0 K. Velocity Verlet moves them on VASP's forces, with no thermostat and a time step that keeps each move under about 0.1 Å. As bonds stretch, the electrons are solved again from spin-polarised starts, and a lower state is taken. A trial near the threshold then goes back to about where that state became the lower. The energy that it still gains is added to the outward motion of the kicked atoms and their ligands. A trial ends once the leading atom has turned back, or has come clear, with whatever it carries, by 2.5 Å more than the covalent radii's sum and at least 4 Å, or by 0.8 Å less once it's over the whole slab and pulled by under 0.2 eV/Å. One that does neither in 1.6 ps or 700 steps, or that nears the slab's next image, counts as not leaving. One that is clear counts as leaving if it has energy to spare. That is its kinetic energy along the normal, less the binding that remains and the numerical drift of the total energy, of which a hot molecule, or one with atoms that weren't kicked, is charged only its rise's share. The binding comes from the slab and the fragment calculated apart, each neutral and as it stands. Kicks are tried until one that takes it off and one that doesn't lie within 6%. That assumes that a stronger kick never does less, which can fail where the atom runs into others or can take them with it. Where that seemed likely, a weaker kick was tried too.", "limits": "This is one site and one direction, and counts only the first flight. What leaves is taken to be neutral, and the electrons stay in their lowest state that was found. Their total spin is free to change, which a real flight may be too quick for, and would then cost more. There are no vibrations, which would spread the threshold, and no spin–orbit coupling, which would lower it for a heavy open-shell atom. It isn't the ion energy at which sputtering begins, since an ion passes on only part of its energy, and that has to be turned outwards.", "check_against_measurements": "Three thresholds in r²SCAN were checked against electron-beam damage. A threshold's largest part is the energy to free an atom, which was checked by 24 elements' cohesive energies, without zero-point or spin–orbit terms. In r²SCAN those are a mean of 0.36 eV (6%) off, and the differences between elements 0.51 eV (25%), of which 94% have the right sign. The three thresholds meet the marks that were set beforehand, but those differences miss theirs, of 20%, so a comparison between elemental solids is rough. Si's own cohesive energy is 4.67 eV, 0.2% over its sublimation enthalpy at 298 K (CODATA, 1989). Its bonds to other elements weren't checked.", "slab": "Cl₃H₂₁Si₅₄, over 115 Å². The slab was cut from the bulk crystal, with 3 bilayers and an H-capped back. The lowest bilayer and its H are held. The modified layer is the lowest, in r²SCAN+rVV10 in our DFT code, of those that learned potentials proposed after 8,599 trial structures. A plasma leaves a layer that is less ordered, and often thicker. Its lattice is r²SCAN+rVV10's, from our DFT code. Its free atoms were relaxed in r²SCAN in VASP, to a largest force of 0.04 eV/Å.", "threshold_in_r²SCAN": {"eV": 3.9, "between_eV": [3.841, 4.052], "found": "where the spare energy vanishes, by interpolation", "the_Si_leaves_just_above_it_as": "SiCl₃", "ratio_to_the_frozen_removal_energy": 1.37}, "the_kicked_atoms": {"about": "In r²SCAN, before the kick. Bonds are judged by distance, up to 1.25 times the covalent radii's sum, but none is counted between a compound's cations, and only one for an H on a non-metal. Bader's charges scatter by about 0.1 e between like atoms, and divide a bond between the host's own atoms unreliably.", "kicked_mass_Da": 134.4, "depth_of_the_Si_under_the_highest_atom_Å": 0.82, "bonds_to_the_rest_Å": {"Si–Si": [2.34]}, "bonds_within_the_group_Å": {"Si–Cl": [2.05, 2.05, 2.05]}, "Bader_charges_e": {"the_kicked_Si": 1.85, "the_whole_group": -0.35, "mean_of_the_atoms_that_hold_it": {"Si": 0.08}}, "the_slab's_gap_on_these_k_points_eV": 1.59}, "frozen_removal_energy": {"about": "The energy to take the kicked atoms far away with every atom frozen, theirs and the slab's, as single points on the r²SCAN structure. The slab and the free atoms are each neutral, and each the lowest that a few starting spins led to. The other methods start from r²SCAN's electronic states, and only rVV10 has long-range dispersion. Nothing relaxes, so it's more than a desorption energy.", "eV": {"r²SCAN": 2.84, "r²SCAN+rVV10": 3.17, "PBEsol": 2.96, "RPBE": 2.23, "HSE06": 2.78}, "the_methods": "agree that it costs energy", "spread_eV": 0.94, "spread_%_of_r²SCAN's": 33.0, "moments_in_r²SCAN_μB": {"free SiCl₃": 1, "the slab that is left": 1.0}}, "trials_in_r²SCAN": [{"kick_eV": 3.841, "outcome": "SiCl₃ comes clear, but would fall back", "after_fs": 199, "steps_calculated": 91, "highest_rise_of_the_group's_centre_Å": 2.3, "kinetic_energy_along_the_normal_eV": 0.1, "binding_that_remains_eV": 0.13, "spare_eV": -0.04, "gained_by_changes_of_spin_state_eV": 0.03, "drift_of_the_total_energy_%_of_the_kick": 0.4}, {"kick_eV": 4.052, "outcome": "SiCl₃ leaves", "after_fs": 183, "steps_calculated": 84, "highest_rise_of_the_group's_centre_Å": 2.4, "kinetic_energy_along_the_normal_eV": 0.23, "binding_that_remains_eV": 0.1, "spare_eV": 0.11, "gained_by_changes_of_spin_state_eV": 0.03, "drift_of_the_total_energy_%_of_the_kick": 0.4}, {"kick_eV": 4.275, "outcome": "SiCl₃ leaves", "after_fs": 164, "steps_calculated": 75, "highest_rise_of_the_group's_centre_Å": 2.42, "kinetic_energy_along_the_normal_eV": 0.41, "binding_that_remains_eV": 0.1, "spare_eV": 0.28, "gained_by_changes_of_spin_state_eV": 0.02, "drift_of_the_total_energy_%_of_the_kick": 0.6}], "the_slowest_flight_that_left": {"about": "In r²SCAN, after the kick of 4.052 eV. The rise, the kinetic energy and the pull are along the normal, for the centre of mass of the kicked atoms with any ligands that hung on them, less any that have broken away. Their moment is that within the PAW spheres, which hold only part of it.", "columns": ["fs", "rise_Å", "kinetic_energy_eV", "the_cell's_potential_energy_eV", "pull_back_eV_per_Å", "moment_μB"], "rows": [[22.79, 0.53, 3.36, 0.54, 1.92, 0.0], [46.99, 1.02, 2.37, 1.35, 2.08, 0.0], [77.79, 1.52, 1.33, 2.43, 2.04, 0.0], [123.99, 2.01, 0.44, 3.37, 1.46, 0.0]], "hardest_pull_eV_per_Å": 2.12, "at_a_rise_of_Å": 1.36, "as_SiCl₃_comes_clear": {"angle_from_the_normal_deg": 2, "kinetic_energy_of_its_sideways_motion_eV": 0.0, "kinetic_energy_of_its_rotation_and_vibration_eV": 0.05, "kinetic_energy_of_the_slab_eV": 0.61, "largest_move_of_an_atom_of_the_slab_Å": 0.42}}, "tests_of_the_method": {"The frozen removal energy in r²SCAN on a Γ-centred 3×3 mesh": {"eV": 2.84, "difference_eV": 0.0, "difference_%": 0.0}}, "structure": {"about": "In Å, with atoms counted from 0.", "cell": [[11.531, 0.0, 0.0], [-5.766, 9.986, 0.0], [0.0, 0.0, 25.7]], "symbols": ["Si", "Si", "Si", "Si", "Si", "Si", "Si", "Si", "Si", "Si", "Si", "Si", "Si", "Si", "Si", "Si", "Si", "Si", "H", "H", "H", "H", "H", "H", "H", "H", "H", "Si", "Si", "Si", "Si", "Si", "Si", "Si", "Si", "Si", "Si", "Si", "Si", "Si", "Si", "Si", "Si", "Si", "Si", "Si", "Si", "Si", "Si", "Si", "Si", "Si", "Si", "Si", "Si", "Si", "Si", "Si", "Si", "Si", "Si", "H", "H", "H", "H", "H", "Cl", "H", "H", "H", "Cl", "Cl", "H", "H", "Si", "Si", "H", "H"], "positions": [[1.922, 7.767, 3.496], [5.766, 1.11, 3.496], [3.844, 4.438, 3.496], [5.766, 7.767, 3.496], [9.609, 1.11, 3.496], [7.687, 4.438, 3.496], [-1.922, 7.767, 3.496], [1.922, 1.11, 3.496], [0.0, 4.438, 3.496], [0.0, 6.658, 4.28], [3.844, 0.0, 4.28], [1.922, 3.329, 4.28], [3.844, 6.658, 4.28], [7.687, 0.0, 4.28], [5.766, 3.329, 4.28], [-3.844, 6.658, 4.28], [0.0, 0.0, 4.28], [-1.922, 3.329, 4.28], [1.922, 7.767, 2.0], [5.766, 1.11, 2.0], [3.844, 4.438, 2.0], [5.766, 7.767, 2.0], [9.609, 1.11, 2.0], [7.687, 4.438, 2.0], [-1.922, 7.767, 2.0], [1.922, 1.11, 2.0], [0.0, 4.438, 2.0], [3.837, 6.645, 6.625], [7.688, 0.007, 6.628], [5.759, 3.335, 6.632], [-3.835, 6.663, 6.649], [-5.765, 9.97, 6.623], [-1.932, 3.337, 6.627], [-0.005, 6.656, 6.628], [3.846, 0.003, 6.631], [1.922, 3.322, 6.629], [1.909, 5.537, 7.406], [0.007, 8.877, 7.402], [3.843, 2.218, 7.427], [5.768, 5.556, 7.426], [3.841, 8.864, 7.39], [7.683, 2.232, 7.416], [-1.914, 5.54, 7.448], [-3.84, 8.89, 7.437], [-0.012, 2.208, 7.369], [5.749, 5.589, 9.784], [3.869, 8.805, 9.722], [7.656, 2.308, 9.766], [-1.886, 5.525, 9.814], [-3.838, 8.916, 9.794], [1.917, 5.538, 9.747], [0.025, 8.879, 9.741], [3.889, 2.233, 9.779], [3.837, 4.457, 10.528], [1.937, 7.755, 10.508], [5.806, 1.102, 10.528], [7.659, 4.5, 10.544], [5.78, 7.787, 10.544], [0.052, 4.61, 10.833], [-1.898, 7.781, 10.516], [2.162, 1.047, 10.822], [3.93, 10.196, 10.215], [1.941, 7.744, 12.0], [-0.024, 2.198, 8.867], [-1.85, 7.819, 12.003], [0.071, 5.348, 12.135], [9.243, 3.364, 13.594], [2.79, 0.665, 12.126], [5.784, 1.055, 12.016], [3.759, 4.484, 12.016], [7.78, 6.313, 13.702], [5.969, 3.567, 13.653], [8.941, 1.789, 10.277], [5.713, 7.807, 12.033], [0.34, 2.364, 11.552], [7.652, 4.441, 12.885], [-0.909, 1.58, 11.447], [0.636, 2.526, 13.003]], "held_atoms": [0, 1, 2, 3, 4, 5, 6, 7, 8, 9, 10, 11, 12, 13, 14, 15, 16, 17, 18, 19, 20, 21, 22, 23, 24, 25, 26], "kicked_atoms": [75, 66, 70, 71], "direction_of_the_kick": [0, 0, 1], "moves_of_over_0.2_Å_by_the_end_of_the_trial_at_4.052_eV": {"Si 41": [0.02, -0.06, 0.2], "Si 45": [0.0, -0.04, 0.24], "Si 47": [-0.06, -0.09, 0.27], "Si 48": [0.05, 0.04, 0.22], "Si 55": [-0.14, -0.02, 0.18], "Si 58": [0.09, 0.07, 0.23], "H 64": [-0.07, 0.12, 0.16], "H 65": [0.15, 0.08, 0.22], "Cl 66": [0.05, 0.0, 2.43], "H 68": [-0.21, -0.02, 0.18], "H 69": [-0.07, -0.13, 0.17], "Cl 70": [0.02, 0.07, 2.36], "Cl 71": [-0.03, 0.01, 2.38], "H 72": [-0.14, -0.18, 0.35], "Si 75": [0.02, 0.01, 2.45], "H 76": [-0.04, 0.15, 0.22], "H 77": [0.07, 0.0, 0.19]}}, "run_times": ["r²SCAN relaxation in VASP (78 atoms): 274 s on 32 vCPUs (AMD EPYC).", "single point in VASP (r²SCAN), 7 runs (74 to 78 atoms): 75 to 370 s each on 32 vCPUs (AMD EPYC, Intel Xeon).", "single points of a free atom or molecule in VASP, in several spin states (r²SCAN), 4 runs (4 atoms): 51 to 85 s each on 16 vCPUs (AMD EPYC).", "a leg of a r²SCAN trajectory in VASP, 3 runs (78 atoms): 2,878 to 3,473 s each on 32 vCPUs (AMD EPYC).", "single points in VASP (r²SCAN, r²SCAN+rVV10, PBEsol, RPBE), 2 runs (74 to 78 atoms): 148 to 695 s each on 32 vCPUs (AMD EPYC, Intel Xeon).", "single points of a free atom or molecule in VASP, in several spin states (r²SCAN, r²SCAN+rVV10, PBEsol, RPBE) (4 atoms): 106 s on 16 vCPUs (AMD EPYC).", "r²SCAN single point in VASP, with Bader's charges by critic2 (78 atoms): 93 s on 32 vCPUs (AMD EPYC).", "single points in VASP (r²SCAN, HSE06), 2 runs (74 to 78 atoms): 1,057 to 1,070 s each on 32 vCPUs (AMD EPYC, Intel Xeon).", "single points of a free atom or molecule in VASP, in several spin states (r²SCAN, HSE06) (4 atoms): 139 s on 16 vCPUs (Intel Xeon)."]}